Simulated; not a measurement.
{"formula": "ThNbN3", "space_group": "Cmcm", "property": "refractive index and optical absorption", "method": {"name": "r²SCAN by independent particles, moved to HSE06's gap, without excitons, local fields, phonons or spin–orbit coupling", "program": "dft", "known_error": "In our tests on 54 crystals with direct gaps over 1.2 eV, it missed the refractive index measured below the gap by 3% on average, while Abbe numbers were about a quarter too high, and absorption near the edge was often only half the measured."}, "notes": ["The onsets share the error of HSE06's gap. In our tests on 150 semiconductors to which it gave 1 to 4 eV, HSE06 missed the measured gap by 0.3 eV on average, and was up to about 1 eV too narrow in ionic ones.", "The remaining notes are on the crystal's structure and ground state.", "The gap in r²SCAN is typically 20 to 30% too narrow, by our tests."], "caution": "Some of these results are doubtful; see the notes after them.", "structure": {"cell": {"a": 3.666, "b": 13.453, "c": 6.075}, "sites": [["Th", "4c", 0, 0.1758, 0.25], ["Nb", "4c", 0, 0.4302, 0.25], ["N", "4c", 0, 0.9927, 0.25], ["N", "8f", 0, 0.3367, 0.0136]], "relaxed_in": "r²SCAN", "starting_structure": "a calculated one from the Open Quantum Materials Database"}, "values": {"refractive_index_at_long_wavelengths": 2.82, "electronic_permittivity": 7.93, "refractive_index_at_589_nm": 3.05, "refractive_index_at_589_nm_by_polarisation": {"along a": 3.11, "along b": 2.92, "along c": 3.11}, "birefringence_at_long_wavelengths": 0.121, "birefringence_at_589_nm": 0.19, "abbe_number": null, "onset_of_direct_absorption_at_1_per_μm_eV": 2.51, "onset_above_band_gap_eV": 0.55, "onset_of_direct_absorption_at_10_per_μm_eV": 3.17, "direct_absorption_at_589_nm_per_μm": 0.086, "efficiency_of_an_ideal_solar_cell_0.5_μm_thick_by_direct_absorption_percent": 11.0}, "ground_state": {"method": "r²SCAN", "program": "dft", "energy_above_hull_meV_per_atom": 48, "magnetic_order": "none"}, "notes_on_the_results": {"notes": ["Every transition is moved up by 0.60 eV, which makes the least direct gap 1.96 eV, as in HSE06. That is also its band gap, to within 0.02 eV.", "The transition across r²SCAN's least direct gap, at Γ, is weak: its Kane energy 2|p|²/m is 0.03 eV, as a mean over polarisations (0.00 along a, 0.00 along b and 0.09 along c). The first transition at that point whose mean Kane energy is 1 eV or more lies 0.90 eV higher.", "Direct absorption that is under 1 per μm, but can still matter in a thick piece, begins at the least direct gap of 1.96 eV.", "Some polarisation reaches 1 per μm at 2.43 eV, and at 2.67 eV all of them do, a spread of 0.23 eV. By axis, it is first reached at 2.61 eV along a, 2.67 eV along b and 2.43 eV along c.", "Up to 9 eV, the mean ε₂, smoothed by 0.1 eV, has peaks of 0.76 at 2.6 eV, 11 at 4.5 eV and 11 at 5.6 eV.", "Light of 589 nm lies above the direct gap, so the index there is the real part of a complex one, which we haven't tested and which can change fast with the wavelength. The mean index rises by 0.3250 from 656 to 486 nm, for an Abbe number of 6.3, which doesn't count, since the crystal absorbs at or near those wavelengths.", "Sunlight (AM1.5G) offers 15.7 mA/cm² above the band gap of 1.95 eV, of which a film 500 nm thick on a mirror, with no reflection at its front, absorbs 7.3. With only the radiative loss of a perfect absorber with that gap, a film's efficiency would be 11.0%.", "The remaining notes are on the crystal's structure and ground state.", "The crystal lies 48 meV per atom above another structure of this formula, one built by analogy with a form of ThTaN₃, in space group Pmn2_1."]}, "run_times": {"this_property": ["HSE06 single point with band energies (10 atoms, 135 k-points, bands at 4 k-points): 15 s on 16 vCPUs (AMD EPYC 9R45).", "r²SCAN single point with independent-particle optics (10 atoms, 144 k-points, 106 bands, k·p interpolation between the k-points): 62 s on 4 vCPUs (Intel Xeon).", "r²SCAN single point with independent-particle optics (10 atoms, 144 k-points, 1 k-point for the optics, 48 empty bands): 19 s on 4 vCPUs (Intel Xeon).", "Together these used 9.4 vCPU-minutes."]}}